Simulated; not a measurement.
{"formula": "UOs3B2", "space_group": "P6/mmm", "property": "plasma frequency and Fermi velocity", "method": {"name": "r²SCAN", "program": "The DFT code and BoltzTraP2 26.3.1", "known_error": "In our tests on 28 metals, its plasma frequencies missed the measured ones by 13% in the median and were mostly too high, most of all in the magnets Fe and FeSn, at 1.7 and 2.6 times the measured."}, "notes": ["BoltzTraP2 interpolated the bands from 231 irreducible k-points. The sums over the Fermi surface are at 300 K, without spin–orbit coupling, averaged over magnetic domains. The plasma frequency is Drude's, unscreened. All electrons are taken to have one mean free path λ, which isn't calculated. Correlations that make electrons heavier are left out.", "In reality an actinide's 5f bands are much changed by spin–orbit coupling and by correlation, which are left out, so these figures are only a rough guide wherever those bands reach the Fermi level.", "These are the figures of the magnetic order that is given, and can change much with that order.", "The remaining notes are on the crystal's structure and ground state.", "A partly filled 5f shell has several states in r²SCAN, and a calculation can end in one that is up to 0.1 eV per atom above the lowest, with another gap and another ranking of the magnetic orders. In our tests, r²SCAN's volumes for metals with moments on uranium ran from 4% too small to 7% too large.", "DFT can miss strong correlation in the 5f bands of uranium, so the real states at the Fermi level may be quite different.", "r²SCAN can give a metal moments that are too large, or that the real one lacks, and can choose the wrong order."], "caution": "The crystal's structure or ground state is in some doubt; see the notes after the results.", "values": {"plasma_frequency_eV": 2.93, "rms_fermi_velocity_1e5_m_per_s": 3.29, "resistivity_times_mean_free_path_1e-16_ohm_m2": 19.9, "lowest_plasma_frequency_eV": 2.82, "highest_plasma_frequency_eV": 3.14, "resistivity_times_mean_free_path_along_best_axis_1e-16_ohm_m2": 17.0, "resistivity_times_mean_free_path_along_worst_axis_1e-16_ohm_m2": 21.7}, "structure": {"cell": {"a": 5.529, "c": 2.984}, "sites": [["U", "1a", 0, 0, 0], ["Os", "3g", 0.5, 0, 0.5], ["B", "2c", "1/3", "2/3", 0]], "relaxed_in": "r²SCAN", "starting_structure": "a measured one from the Crystallography Open Database"}, "ground_state": {"method": "r²SCAN", "program": "dft", "energy_above_hull_meV_per_atom": 0, "magnetic_order": "antiferromagnetic"}, "notes_on_the_results": {"notes": ["The plasma frequency is 2.82 eV in the ab plane and 3.14 along c, with a root mean square of 2.93. On their own k-mesh, these sums have 0.40 states per eV and atom at the Fermi level.", "The resistivity times λ is 21.7 × 10⁻¹⁶ Ω m² in the ab plane and 17.0 along c, with a harmonic mean of 19.9.", "The remaining notes are on the crystal's structure and ground state.", "The ground state's moments on uranium are the spins alone, without the orbital moments that spin–orbit coupling brings. The real moments on uranium, and their order, may be quite different, and in many such metals they vanish."]}, "run_times": {"this_property": ["r²SCAN single point with band energies, 3 runs (12 atoms, 850 k-points, spin-polarised): from 81 s (bands at 92 k-points) to 95 s (bands at 320 k-points) on 16 vCPUs (AMD EPYC), summing to 4.3 min.", "BoltzTraP2, band interpolation and Boltzmann transport, 2 runs (12 atoms, 20 bands): 8 s (92 irreducible k-points) and 9 s (231 irreducible k-points) on 4 vCPUs (AMD EPYC).", "Together these used 70 vCPU-minutes."]}}